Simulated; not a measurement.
{"formula": "Ag2MoI4O14", "space_group": "C2/c", "property": "relaxed structure and ground state", "method": {"name": "vdW-DF3-opt2", "program": "VASP 6.6.1", "in_general": "The crystal is relaxed with density functional theory in VASP, a plane-wave PAW code, using vdW-DF3-opt2, a nonlocal van der Waals functional, with spin. DFT starts from a learned potential's guess (PET-MAD or PET-OMat) where that lies near the starting structure, and from the starting structure too where the guess goes far. A few collinear magnetic orders are tried wherever a moment survives, and the relaxation keeps the starting symmetry unless such an order lowers it. All this is at 0 K, for perfectly ordered crystals, without zero-point energy, spin–orbit coupling or a Hubbard U. VASP gives the energies, forces and stresses, and our own optimiser moves the atoms and the cell, with the stress corrected for the finite cutoff."}, "structure": {"cell": {"a": 12.315, "b": 5.669, "c": 17.378, "beta": 98.83}, "sites": [["Ag", "8f", 0.1708, -0.0006, 0.4617], ["Mo", "4e", 0, 0.9311, 0.25], ["I", "8f", 0.0458, 0.4233, 0.5902], ["I", "8f", 0.216, 0.5067, 0.8254], ["O", "8f", 0.0153, 0.1473, 0.8593], ["O", "8f", 0.0484, 0.3034, 0.9984], ["O", "8f", 0.1133, 0.1188, 0.2537], ["O", "8f", 0.1165, 0.365, 0.7458], ["O", "8f", 0.1186, 0.3907, 0.3894], ["O", "8f", 0.1674, 0.2549, 0.5692], ["O", "8f", 0.2332, 0.2578, 0.1209]], "relaxed_in": "vdW-DF3-opt2", "starting_structure": "a measured one from the Crystallography Open Database", "before_relaxation": {"space_group": "C2/c", "cell": {"a": 12.629, "b": 5.703, "c": 17.521, "beta": 99.78}, "sites": [["Ag", "8f", 0.1768, 0.0036, 0.461], ["Mo", "4e", 0, 0.9341, 0.25], ["I", "8f", 0.0413, 0.3962, 0.5886], ["I", "8f", 0.213, 0.4908, 0.8254], ["O", "8f", 0.0134, 0.1367, 0.8604], ["O", "8f", 0.0485, 0.3008, 0.9992], ["O", "8f", 0.1087, 0.1181, 0.2569], ["O", "8f", 0.1119, 0.3606, 0.7482], ["O", "8f", 0.127, 0.4086, 0.3911], ["O", "8f", 0.1612, 0.2468, 0.571], ["O", "8f", 0.2321, 0.2707, 0.1258]]}}, "values": {"volume_Å3_per_atom": 14.27, "density_g_per_cm3": 5.78, "formation_energy_eV_per_atom": -0.719, "band_gap_eV": 1.62, "least_direct_gap_eV": 1.75, "magnetic_order": "none"}, "measured": ["Measured at an unlisted temperature: a = 12.629 Å, b = 5.703 Å, c = 17.521 Å and β = 99.78° (Sun et al., Dalton Transactions, 2009; COD 7024506). The relaxed volume is 3.6% smaller. In the measured cell, the relaxed fractional coordinates put every atom within 0.17 Å of its measured place. One I atom's 3 nearest O in the measured crystal lie at a mean of 1.85 Å, and in the relaxed one the same atoms lie at a mean of 1.92 Å. Either the calculation or the measurement may be at fault, since published coordinates are often much less sure than the cell."], "notes_on_the_results": {"notes": ["Relaxed Ag₂MoI₄O₁₄: space group C2/c, 42 atoms in the primitive cell, 14.27 Å³ per atom, 5.78 g/cm³", "Neighbours: Ag has 6 O at 2.37 to 2.58 Å [distorted AgO₆ trigonal prism]. Mo has 6 O (2 at 1.75, 2 at 1.93 and 2 at 2.22 Å) [MoO₆ octahedron, uneven bonds, angles 76 to 105°]. I1 has 5 O at 1.86 to 2.36 Å. I2 has 3 O (1 at 1.83, 1 at 1.85 and 1 at 1.88 Å) [IO₃ trigonal pyramid]. O1 has 1 Mo at 1.93 Å, 1 I at 2.00 Å (Mo–O–I 129°) and 1 Ag at 2.54 Å. O2 and O5 have 2 I (1 at 1.85 to 1.91 and 1 at 2.23 to 2.36 Å) and 1 Ag at 2.43 to 2.58 Å. O3 has 1 Mo at 1.75 Å. O4 has 1 I at 1.88 Å and 1 Mo at 2.22 Å (I–O–Mo 131°). O6 has 1 I at 1.86 Å and 2 Ag at 2.37 and 2.56 Å. O7 has 1 I at 1.83 Å and 1 Ag at 2.42 Å (I–O–Ag 127°). The shortest Ag–Ag distance is 3.57 Å and Ag–Mo 3.97 Å.", "Formation energy: −0.719 eV per atom, from fcc Ag (space group Fm-3m), bcc Mo (space group Im-3m), solid I₂ (space group Cmce) and O₂ molecules.", "Magnetism: no moments survive from a start with parallel spins.", "Band gap (vdW-DF3-opt2): 1.62 eV, indirect, from the zone-boundary point k = (1, 0, 0) to a point near k = (0, 0.43, 0). The least direct gap is 1.75 eV, at a point near k = (0, 0.47, 0). Here k is in the reciprocal axes of the conventional cell."]}, "run_times": {"this_calculation": ["The learned potential PET-MAD, first guess at the structure, which DFT may not use (42 atoms): 20 s on 4 vCPUs (AMD EPYC).", "VASP, vdW-DF3-opt2 single point, 2 runs (42 atoms): 4.1 min (12 k-points, spin-polarised, light settings) and 12 min (48 k-points) on 32 vCPUs (AMD EPYC).", "The learned potential PET-OMat, finite-difference Hessian to precondition DFT's relaxation (42 atoms): 18 s on 4 vCPUs (Intel Xeon).", "VASP, vdW-DF3-opt2 relaxation (42 atoms, 12 k-points, 5 steps): 10 min on 32 vCPUs (Intel Xeon).", "VASP, vdW-DF3-opt2 single point with band energies (42 atoms, 15 k-points, bands at 93 k-points): 22 min on 32 vCPUs (AMD EPYC).", "Together these used 26 vCPU-hours."]}}